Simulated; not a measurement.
{"title": "A matched pair for the selective deposition of Si: Si₃H₈, with no inhibitor, on bare Si and on Si₃N₄", "precursor": "Si₃H₈ [trisilane]", "series": ["Selective deposition: each precursor, with no inhibitor, on two surfaces. The first is bare Si(100), with buckled dimers (p(2×2)), and the second is amorphous Si₃N₄ with 4.3 NH₂ and 4.3 NH per nm²", "Selective deposition: Si₃H₈ [trisilane], with no inhibitor, on two surfaces. The first is bare Si(100), with buckled dimers (p(2×2)), and the second is each member in turn"], "method": "Plane-wave PAW DFT, on periodic slabs. Learned potentials quenched any glass and proposed the poses and paths, and r²SCAN+rVV10 refined the lowest, so it gives the structures, bond lengths and charges. The other functionals' energies are single points on those structures, with hybrids only where the slab has a gap. A lower pose or path may exist, and only a few sorts of first reaction were searched.", "known_errors": "Such calculations failed our test of whether they predict a measured selectivity. A kinetic rule, which we fixed beforehand, turned their energies into a call of growth on one surface, on the other, or with no selectivity. It was right for 22 of 50 published cases (44%), where always saying “no selectivity” is right for 25. Of the 25 selective cases it got 6 and had 3 backwards, and it called 9 of the other 25 selective. Where all the functionals agreed it was right for 19 of 38. On 24 further cases it got 11, as does that same guess. This tests the slabs, the energies and that rule together, and says nothing of any one energy's accuracy. The simpler comparisons of rates that are given here weren't tested themselves, and neither they nor the methods' agreement should be read as a forecast of whether or where a film grows. Each surface is one small, ideal patch, which is taken to stay as it is. A rate is that of the most reactive site that was found, however scarce, so a face with few such sites can seem as reactive as one with many. Steps, grain boundaries, dirt, later reactions, the precursor's decomposition in the gas and the growth of nuclei are left out, so a ratio of first steps' rates isn't a film's selectivity. This method's transition states missed our check against measurements: r²SCAN+rVV10 put 18 of 19, mostly of small molecules on silicon and metals, lower against the gas than experiments do, and was off by 0.38 eV on average (76% of their mean size, or 3.7 decades in a rate at 250 °C), and rev-vdW-DF2 by 0.30 eV (59%). A second check judged r²SCAN+rVV10's mean errors by pass marks that we fixed beforehand. Its measurements are mostly of small molecules, and its desorptions mostly of weakly bound ones, near 200 K. The 55 free-energy barriers to desorption from metals were 22% off, mostly too high, which passes, but is no better than guessing one value for all (rev-vdW-DF2 was 30% off, mostly too low, and misses). Without Au and Ag r²SCAN+rVV10's error is 32%, which would miss. The 31 on bare oxides and graphite were 18% off, which passes (rev-vdW-DF2 was 29% off, and misses). The 20 prefactors of desorption were 1.5 decades off, mostly too high, which only just passes, but is no better than guessing one value for all. The 16 free-energy barriers to a first reaction on metals were 26% off, mostly too low, which misses (rev-vdW-DF2 was 26% off, mostly too low, and misses). The 14 free-energy barriers to a layer's decomposition on metals were 51% off, mostly too high, which misses, and is no better than guessing one value for all (rev-vdW-DF2 was 50% off, and misses). The worst was four times too high, in a perfect layer that left its fragments no free site, and 3 more layers gave no value. The 10 chances that a precursor reacts at a collision were 4.2 decades off, too high in 8, which misses, and is no better than guessing one value for all (rev-vdW-DF2 was 4.0 decades off, too high in 8, and misses). About half of those references are our estimates from the dose that saturates a face, whereas the calculation is for its best site. The 12 chances that H₂ or CH₄ reacts at a collision with a metal were 1.6 decades off, too high in 12, which passes (rev-vdW-DF2 was 1.0 decades off, too high in 10, and passes). The 43 full layers' densities were 27% off, which misses. On metals the outcome was right for 42 of 43 molecules that react on heating, and 18 of 27 that leave whole, which misses. Another 5 of its slowest cases hadn't ended. No rate was checked for a precursor of Mo, Ru or Hf, on a native oxide, or for any precursor on a layer. The Si₃N₄ slab isn't in its lowest form. The values here count from the slab as it was prepared, unless they say otherwise.", "definitions": "Energies are electronic ones, in eV, with no zero-point term. A binding energy, a top and a reaction energy count from the surface and the molecule apart, and are negative where they lie lower. A reaction's top is its highest saddle, or what stands in for one, and its products may lie higher still. Its barrier is that top above the whole molecule's bound state, as it's given. No barrier was searched between that state and the gas or a path's start, so the desorption barrier is taken as the binding's size. A reaction's values are those of the site where its path was followed, and its product may lie lower at another. A table of the fastest reaction's rates takes each method's own fastest at each temperature. A star marks what is bound to the surface, and ·H a molecule or ligand that has taken up a hydrogen.", "rates": {"about": "Rates are by transition-state theory, from each named method's energies on r²SCAN+rVV10's structures, with a value for each temperature. The spread is the range of the methods' logarithms. rev-vdW-DF2 and optB88-vdW are close kin, so their agreement shows little. Gases are ideal, with their translation, rigid rotation, symmetry number and spin. Calculated vibrations are r²SCAN+rVV10's harmonic ones, of the whole molecule and of the surface's light atoms that it engages. A small imaginary one counts as real, and any under 50 cm⁻¹ is raised to that. Estimated vibrations come from a rule of ours, which turns a gas's rigid motions into soft vibrations and is fitted to calculated ones, so their prefactors are only typical ones. On 919 calculated states, most of them outside that fit, it misses the free energy's thermal part by 12% on average (about 13-fold in a rate at 280 °C), and by far more with bulky ligands, so it's shifted to match a like calculated state where there is one. Every site is taken to cover 0.2 nm², to match the calculated one, to ignore its neighbours and to trap each molecule that strikes it while it's empty. Desorption follows from that by detailed balance. “At once” marks a constant over kT/h, about 10¹³ s⁻¹, where this theory fails and no spread is given. A reaction's rate is how fast an unreacted site is converted for good, if that were its only reaction. A product can fall back until its by-product leaves, or until a further step uses it up, which is assumed to take a second. Only the time that a site spends unreacted is counted, so a rate can exceed that step's. The rate includes the wait for a molecule, so it can't exceed the collisions, and methods that all reach that limit may still differ on the barrier. Tunnelling, other conformers and a weakly bound molecule's free gliding are left out, so the spread isn't the whole error. These are single steps on an ideal face, and not rates of growth.", "celsius": [400, 500, 600], "pressures_Pa": {"precursor": 10}}, "surfaces": {"bare Si": {"is": "bare Si(100), with buckled dimers (p(2×2))", "note": "The p(2×2) buckling stands in for the real face's closely related c(4×2).", "slab's_band_edges_from_the_vacuum_eV": {"r²SCAN+rVV10": {"highest_filled": -5.35, "lowest_empty": -4.9}, "HSE06-D3(BJ)": {"highest_filled": -5.51, "lowest_empty": -4.7}}}, "Si₃N₄": {"is": "amorphous Si₃N₄ with 4.3 NH₂ and 4.3 NH per nm²", "note": "This is one patch of 1.2 nm² of one glass, whose sites differ from each other and from other patches'. Its top has tetrahedra that share an edge, which may be unusually reactive.", "slab's_band_edges_from_the_vacuum_eV": {"r²SCAN+rVV10": {"highest_filled": -4.53, "lowest_empty": -0.76}, "HSE06-D3(BJ)": {"highest_filled": -5.15, "lowest_empty": -0.75}}}}, "precursor_on_the_clean_surfaces": {"Si₃N₄": {"cell": "1.16 nm², 105 atoms before the gas, 1×1 k-points and 510 eV", "whole_molecule": {"held_by": "no bond or hydrogen bond, going by distances", "shortest_distances_Å": {"its H to the face's H": 2.09}, "binding_energy_eV": {"r²SCAN+rVV10": -0.6, "rev-vdW-DF2": -0.53, "optB88-vdW": -0.7, "HSE06-D3(BJ)": -0.8, "ωB97M-V": -0.7, "spread": "0.27 eV (45%)"}, "vibrations": "calculated", "desorption": {"log10_rate_constant_per_second": {"r²SCAN+rVV10": ["at once", "at once", "at once"], "rev-vdW-DF2": ["at once", "at once", "at once"], "optB88-vdW": [12.6, 13.1, "at once"], "HSE06-D3(BJ)": [11.9, 12.5, 13.0], "ωB97M-V": [12.6, 13.2, "at once"]}}}, "fastest_reaction_by_r²SCAN+rVV10_at_500_C": {"equation": "N–H* + Si₃H₈ → N–SiH₂(SiH₃)* + SiH₄", "doubts": ["Some of these results are doubtful; see the notes after them."], "sort": "exchange of its SiH₃ with the face's N–H", "lengths_at_its_top_Å": {"N–H, parting": 1.08, "Si–Si, parting": 3.95, "H–Si, forming": 2.4, "Si–N, forming": 1.79}, "barrier_eV": {"r²SCAN+rVV10": 1.28, "rev-vdW-DF2": 1.18, "optB88-vdW": 1.22, "HSE06-D3(BJ)": 1.18, "ωB97M-V": 1.27, "spread": "0.10 eV (8%)"}, "reaction_energy_with_the_by_product_in_the_gas_eV": {"r²SCAN+rVV10": -0.73, "rev-vdW-DF2": -0.72, "optB88-vdW": -0.85, "HSE06-D3(BJ)": -0.8, "ωB97M-V": -0.88, "spread": "0.16 eV (22%)"}, "desorption_barrier_of_the_by_product_eV": {"r²SCAN+rVV10": 0.46, "rev-vdW-DF2": 0.42, "optB88-vdW": 0.53, "HSE06-D3(BJ)": 0.59, "ωB97M-V": 0.54, "spread": "0.17 eV (37%)"}, "vibrations": "calculated", "log10_prefactor_per_second_at_500_C": 12.6, "notes_on_the_results": {"doubts": ["Its saddle is very loose, or another motion's."]}}, "other_reactions": [{"equation": "N–H* + Si₃H₈ → N–SiH(SiH₃)₂* + H₂", "doubts": ["Some of these results are doubtful; see the notes after them."], "r²SCAN+rVV10": {"reaction_energy_with_the_by_product_in_the_gas_eV": -0.62}, "notes_on_the_results": {"doubts": ["Another proposed path, which might be lower, came to nothing in DFT.", "A stretch of its way has no located saddle, and a higher one may lie there."]}}]}}, "run_times": {"about": "Measured hours of all the calculations that this pair draws on, most of which other records share. A card is a GPU.", "programs": ["dft", "dft", "PET-MAD-S 1.6.0", "simple-dftd3 1.7"], "r²SCAN+rVV10": {"core_hours": 264.7}, "rev-vdW-DF2": {"core_hours": 10.55}, "optB88-vdW": {"core_hours": 11.15}, "HSE06-D3(BJ)": {"core_hours": 26.04}, "ωB97M-V": {"core_hours": 44.98, "card_hours": 0.01}, "searches, and other runs": {"core_hours": 185.94, "card_hours": 0.18}}}